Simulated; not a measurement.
{"formula": "LaMg2Ag3", "space_group": "P4/mmm", "property": "orbital make-up of the electronic states", "method": {"name": "r²SCAN, with Löwdin's projections of the states", "program": "our DFT code", "known_error": "In our tests on 61 crystals, our DFT code and VASP agreed within 0.05 eV on a centre and 1 point on a share nine times in ten, but another choice of orbitals often changes a share by 10 to 60% of itself, and typically moves a centre by 0.1 eV, or by 0.3 for an early metal's d and 0.7 for a metal's p."}, "notes": ["Our DFT code projects the states on free atoms' orbitals, made orthogonal by Löwdin's method, and our own script averages over energy, so counts and shares are approximate.", "A shell's centre is the mean energy of the middle 80% of its filled states, over all its element's atoms, and its marks are the means around their 10% and 90% points. Its count includes its share of the bonds, so a formally empty shell has one too.", "Energies are from the Fermi level, and states are counted down to −12 eV, or −17 for La 5d. A shell may have gaps between its marks, so its centre is a mean and needn't be a level. Weight in a distant band can pull a mark far out, and the centre too.", "Densities of states are of both spins, and are converged to about 5%, except beside narrow peaks and in dips. Those at the Fermi level are averaged over about 0.1 eV, so beside a steep edge they take in its tail.", "The d shell of La is wide enough to take in part of the neighbours' states, so its weight in the filled states and at the Fermi level can be too high.", "The f shell of La is empty in the free atom, so its count is mixed in from other states, and its weight in the filled states and at the Fermi level depends much on the projection."], "caution": "Some of these results are doubtful; see the notes after them.", "values": {"filled_shells": {"La 5d": {"electrons_per_atom": 2.5, "centre_eV": -1.56, "lower_mark_eV": -4.9, "upper_mark_eV": -0.2}, "La 4f": {"electrons_per_atom": 0.2, "centre_eV": -1.3, "lower_mark_eV": -5.0, "upper_mark_eV": -0.1}, "Ag 4d": {"electrons_per_atom": 9.8, "centre_eV": -5.2, "lower_mark_eV": -5.8, "upper_mark_eV": -4.6}}, "states_at_the_fermi_level_per_eV_per_atom": 0.51, "mean_states_per_eV_per_atom_in_ranges_from_the_fermi_level": {"−1.5 to 0 eV": 0.43, "−0.3 to 0 eV": 0.48, "0 to 0.3 eV": 0.57, "0 to 1.5 eV": 0.52}, "shares_at_the_fermi_level_percent": {"La 5d": 44, "La 4f": 5, "Ag 4d": 4, "the rest": 47}, "states_at_the_fermi_level_per_eV_per_atom_of_its_element": {"La 5d": 1.36, "La 4f": 0.15, "Ag 4d": 0.039}}, "structure": {"cell": {"a": 3.366, "c": 11.01}, "sites": [["La", "1a", 0, 0, 0], ["Mg", "2g", 0, 0, 0.3509], ["Ag", "1d", 0.5, 0.5, 0.5], ["Ag", "2h", 0.5, 0.5, 0.2103]], "relaxed_in": "r²SCAN", "starting_structure": "a calculated one from the Alexandria database"}, "ground_state": {"method": "r²SCAN", "program": "our DFT code", "energy_above_hull_meV_per_atom": 63, "magnetic_order": "none"}, "notes_on_the_results": {"notes": ["Within 1.5 eV of the Fermi level the density of states, per eV and atom and averaged over about 0.1 eV, is highest (0.60) at +0.25 eV. Within 1.5 eV of the Fermi level it is lowest (0.26) at the lower end of that range.", "The rest of the states lies in shells that aren't named, such as most elements' outer s, or in no orbital, as between the atoms. At the Fermi level it is so large that the named shells are a poor description. Most metals' empty p shells aren't projected on, so their neighbours' counts and shares take in part of that weight."]}, "run_times": {"this_property": ["Our DFT code, r²SCAN single point with density of states (6 atoms, 484 k-points, 2,400-point k-mesh for the density of states): 28 s on 4 vCPUs (AMD EPYC)."]}}